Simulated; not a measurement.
{"property": "core-level binding energies and their shifts (XPS)", "surface": "bare Mo(110)", "species": "AlMe2Cl (chlorodimethylaluminium), after a reaction on the surface. It is split into C2H6Al (bonded to the surface's Mo) and Cl (bonded to the surface's Mo). Within the adsorbate 1 Al–Cl bond opened.", "structure_from": "r²SCAN+rVV10 in our DFT code relaxed it, after a search with a learned potential. That search was for the whole adsorbate and met this product on the way, so other products may lie lower, and the barrier to it wasn't calculated. In that functional it lies at -2.77 eV from the clean slab and the free adsorbate.", "series": ["Core levels of the products of the adsorption of the methylaluminium chlorides on bare Mo(110), changing the number of Cl", "Core levels of the products of the adsorption of compounds of Al on bare Mo(110), changing the ligands", "Core levels of the products of the adsorption of AlMe2Cl on the close-packed faces of bare metals, changing the metal", "Core levels of the products of the adsorption of AlMe2Cl on the metals, nitrides and oxides that meet in selective deposition, changing the surface"], "slab": "The slab was cut from the bulk crystal, with 4 atomic layers. The lowest 2 are held at the bulk's places. Here its cell has 64 Mo, Al, 2 C, 6 H and Cl in all, on 1.12 nm², which makes 0.89 of the added species per nm².", "definition": "A binding energy is the energy that takes one electron out of that atom's core shell, with the other electrons relaxed and the nuclei held, as in the main line of an X-ray photoelectron spectrum (XPS). It counts from the Fermi level. For a shift from a gas, the clean face's work function is added. A shift is this line less the other, so that a positive one is a higher binding energy. Its initial-state part is the change in the depth of the shell's Kohn–Sham level without a hole, and its final-state part is the rest, which is negative where the hole is better screened. Satellites, multiplets and vibrations are left out.", "method": "Plane-wave PAW DFT in VASP 6.6.1, in r²SCAN, RPBE and PBEsol, all on that one structure, with a cutoff of 450 eV, real-space projectors, Gaussian smearing of 0.15 eV, a Γ-centred 3×3 mesh, and the Coulomb kernel cut off across the vacuum. The PAW files are Mo_sv, Al_GW, C, H and Cl_GW. Each energy is the difference of two self-consistent total energies, with and without the hole (ΔSCF). The hole is spherical and has no spin, and the rest of the core is frozen. The runs have no spin. The electron goes to the Fermi level. Our own classical correction, for a charge and its mirror image with the calculated dipole, takes out the repulsion of the hole's periodic images. Charges are Bader's, from critic2, and count the hole's own. They're only a rough guide to a shift, since a hole makes its atom's basin swell, and the border between two atoms of one element moves easily. So a species' gain of Bader electrons overstates what the hole draws from the slab, most of all where its atom is bonded to the surface. A bond here is a distance within about 0.4 Å of the sum of two covalent radii. For H that is 0.3 Å, so a line's fragment may be named without an H that bridges to the surface.", "scale": "The calculation gives only differences, so each functional is made to match one measured line of each element, which no shift depends on: Al 2p3/2 at 72.7 eV from the Fermi level in aluminium (as given by Preobrajenski et al., 2021); Cl 2p3/2 at 207.39 eV in HCl gas (as given by Beach, 1985); C 1s at 290.84 eV in CH4 gas (as given by Wang and Chong, 2025); Mo 3d5/2 at 227.9 eV from the Fermi level in molybdenum (as given by the X-Ray Data Booklet).", "known_errors": "Our lab check was on faces of metals, clean and with atoms or small molecules. r²SCAN missed 19 measured shifts of the substrate's own top atoms by 0.07 eV on average, or 20% of their mean size (RPBE by 0.06 eV and PBEsol by 0.06 eV), and by 0.1 at most, and had the right sign in 15 of the 15 of 0.2 eV or more. It missed 34 binding energies by 0.20 eV on average, or 0.05% (RPBE by 0.26 eV and PBEsol by 0.27 eV), and by 0.7 at most. In a change of those from one species or surface to another it missed by 0.29 eV, or 23% of the changes' mean size. That met our own marks. It had no case like this one, with such a species on this sort of substrate, so these values' errors may be larger. The scale of Al is set in a metallic crystal, and carries over to other materials less well. On such scales r²SCAN's binding energies of gases were off from measurements by -0.1 to +0.1 eV for Sn, -1.2 to -0.3 eV for Ti, -1.1 to -0.3 eV for Cr, +0.3 to +0.4 eV for Fe and +0.2 to +0.9 eV for Co (at most 0.3%), and no other element was tested. A distance between such a line and another element's has that error too, and shifts between like compounds should be surer. On the molecules by which we chose the PAW files, r²SCAN's shifts differed on average from those of all-electron PySCF, whose whole core relaxes, by 0.15 eV for Al (6%; 6 molecules; 0.09 eV in the final-state part alone), 0.09 eV for Cl (3%; 7 molecules; 0.03 eV in the final-state part alone), 0.05 eV for C (1%; 10 molecules; 0.03 eV in the final-state part alone) and 0.17 eV for Mo (3%; 4 molecules; 0.04 eV in the final-state part alone). In tests on Al, Cu or Ru, a line moved by 0.02 eV on average and 0.07 at most with the holes twice as far apart, at the same coverage (6 holes, in PBEsol); by 0.01 eV on average and 0.02 at most with a finer k-mesh (6 holes, in PBEsol); by 0.04 eV on average and 0.14 at most with a cutoff of 600 eV and exact projectors (6 holes, in r²SCAN). At the top of a tall species the holes' distance moved one by 0.11 eV. No thicker slab of a metal was tested. No shift of a surface species from a free molecule was checked against measurements, and such a one also has the error of the face's vacuum level. The lines are for this coverage, and include the field of the species in the other cells. In three PBEsol tests outside metals, a quarter of the coverage moved a line by 0.14 to 0.37 eV, or 14 to 27% of the species' change to the vacuum level. A line also depends on its structure: bonds 0.02 Å shorter moved one molecule's Hf 4f by 0.22 eV.", "substrate": {"about": "Its own lines are of a hole in a supercell of 64 atoms of the bulk crystal, at the slab's calculated lattice. The scales' crystals have lattices of their own, so even a pure metal's line can differ a little from the one that sets its scale.", "binding_energy_eV": {"Mo 3d5/2": {"r²SCAN": 227.9, "RPBE": 227.9, "PBEsol": 227.9}}, "clean_face's_work_function_eV": {"r²SCAN": 4.63, "RPBE": 4.45, "PBEsol": 4.74}, "work_function_with_the_species_in_r²SCAN_eV": 4.37}, "lines": [{"line": "Al 2p3/2", "atom": "Al1", "which_is": "Al in C2H6Al, bonded to 2 C, and to 3 Mo of the surface", "atoms_like_it_with_itself": 1, "bond_lengths_ang": {"C": [1.96, 2.06], "surface Mo": [2.65, 2.68, 2.92]}, "height_over_the_clean_face's_outermost_heavy_atom_ang": 2.2, "binding_energy_eV": {"r²SCAN": 72.17, "RPBE": 72.25, "PBEsol": 72.25}, "shifts": [{"from": "free AlMe2Cl's Al bonded to 2 C and Cl", "eV": {"r²SCAN": -3.65, "RPBE": -3.64, "PBEsol": -3.38}, "initial-state_part_in_r²SCAN_eV": -0.29, "final-state_part_in_r²SCAN_eV": -3.36}], "in_r²SCAN": {"bader_charge_without_and_with_the_hole_e": [1.64, 0.82], "species'_gain_of_bader_electrons_with_the_hole": 1.53, "correction_for_the_hole's_images_already_included_eV": -0.01}}, {"line": "Cl 2p3/2", "atom": "Cl2", "which_is": "Cl, bonded to 3 Mo of the surface", "atoms_like_it_with_itself": 1, "bond_lengths_ang": {"surface Mo": [2.52, 2.55, 2.56]}, "height_over_the_clean_face's_outermost_heavy_atom_ang": 1.9, "binding_energy_eV": {"r²SCAN": 199.43, "RPBE": 199.46, "PBEsol": 199.5}, "shifts": [{"from": "free AlMe2Cl's Cl bonded to Al", "eV": {"r²SCAN": -1.29, "RPBE": -1.38, "PBEsol": -1.12}, "initial-state_part_in_r²SCAN_eV": 2.06, "final-state_part_in_r²SCAN_eV": -3.35}], "in_r²SCAN": {"bader_charge_without_and_with_the_hole_e": [-0.66, -0.13], "species'_gain_of_bader_electrons_with_the_hole": 0.52, "correction_for_the_hole's_images_already_included_eV": 0.0}}, {"line": "C 1s", "atom": "C3", "which_is": "C in C2H6Al, bonded to 3 H and Al, and to Mo of the surface", "atoms_like_it_with_itself": 1, "bond_lengths_ang": {"H": [1.09, 1.1, 1.11], "Al": [2.06], "surface Mo": [2.51]}, "height_over_the_clean_face's_outermost_heavy_atom_ang": 2.6, "binding_energy_eV": {"r²SCAN": 283.38, "RPBE": 283.45, "PBEsol": 283.48}, "shifts": [{"from": "free AlMe2Cl's C bonded to 3 H and Al", "eV": {"r²SCAN": -1.89, "RPBE": -1.99, "PBEsol": -1.77}, "initial-state_part_in_r²SCAN_eV": 1.15, "final-state_part_in_r²SCAN_eV": -3.04}], "in_r²SCAN": {"bader_charge_without_and_with_the_hole_e": [-0.77, -1.39], "species'_gain_of_bader_electrons_with_the_hole": 0.67, "correction_for_the_hole's_images_already_included_eV": -0.02}}, {"line": "C 1s", "atom": "C4", "which_is": "C in C2H6Al, bonded to 3 H and Al", "atoms_like_it_with_itself": 1, "bond_lengths_ang": {"H": [1.09, 1.09, 1.09], "Al": [1.96]}, "height_over_the_clean_face's_outermost_heavy_atom_ang": 3.9, "binding_energy_eV": {"r²SCAN": 283.26, "RPBE": 283.35, "PBEsol": 283.36}, "shifts": [{"from": "free AlMe2Cl's C bonded to 3 H and Al", "eV": {"r²SCAN": -2.02, "RPBE": -2.09, "PBEsol": -1.9}, "initial-state_part_in_r²SCAN_eV": 0.08, "final-state_part_in_r²SCAN_eV": -2.1}], "in_r²SCAN": {"bader_charge_without_and_with_the_hole_e": [-0.77, -1.34], "species'_gain_of_bader_electrons_with_the_hole": 0.74, "correction_for_the_hole's_images_already_included_eV": -0.14}}, {"line": "Mo 3d5/2", "atom": "Mo5", "which_is": "surface Mo bonded to 10 Mo, and to C and Al of the species", "atoms_like_it_with_itself": 1, "bond_lengths_ang": {"Mo": "2.62 to 3.21", "species C": [2.51], "species Al": [2.65]}, "height_over_the_clean_face's_outermost_heavy_atom_ang": 0.1, "binding_energy_eV": {"r²SCAN": 227.77, "RPBE": 227.76, "PBEsol": 227.77}, "shifts": [{"from": "the substrate's own line", "eV": {"r²SCAN": -0.12, "RPBE": -0.13, "PBEsol": -0.13}, "initial-state_part_in_r²SCAN_eV": -0.01, "final-state_part_in_r²SCAN_eV": -0.11}], "in_r²SCAN": {"bader_charge_without_and_with_the_hole_e": [0.07, -0.39], "correction_for_the_hole's_images_already_included_eV": 0.0}}, {"line": "Mo 3d5/2", "atom": "Mo6", "which_is": "surface Mo bonded to 10 Mo, and to Cl and Al of the species", "atoms_like_it_with_itself": 1, "bond_lengths_ang": {"Mo": "2.62 to 3.20", "species Cl": [2.52], "species Al": [2.92]}, "height_over_the_clean_face's_outermost_heavy_atom_ang": 0.1, "binding_energy_eV": {"r²SCAN": 227.78, "RPBE": 227.77, "PBEsol": 227.78}, "shifts": [{"from": "the substrate's own line", "eV": {"r²SCAN": -0.12, "RPBE": -0.12, "PBEsol": -0.12}, "initial-state_part_in_r²SCAN_eV": -0.02, "final-state_part_in_r²SCAN_eV": -0.1}], "in_r²SCAN": {"bader_charge_without_and_with_the_hole_e": [0.1, -0.37], "correction_for_the_hole's_images_already_included_eV": 0.0}}, {"line": "Mo 3d5/2", "atom": "Mo7", "which_is": "surface Mo bonded to 10 Mo, and to Cl of the species", "atoms_like_it_with_itself": 2, "bond_lengths_ang": {"Mo": "2.67 to 3.15", "species Cl": [2.56]}, "height_over_the_clean_face's_outermost_heavy_atom_ang": 0.0, "binding_energy_eV": {"r²SCAN": 227.73, "RPBE": 227.72, "PBEsol": 227.73}, "shifts": [{"from": "the substrate's own line", "eV": {"r²SCAN": -0.16, "RPBE": -0.18, "PBEsol": -0.17}, "initial-state_part_in_r²SCAN_eV": 0.01, "final-state_part_in_r²SCAN_eV": -0.17}], "in_r²SCAN": {"bader_charge_without_and_with_the_hole_e": [0.1, -0.32], "correction_for_the_hole's_images_already_included_eV": 0.0}}, {"line": "Mo 3d5/2", "atom": "Mo8", "which_is": "surface Mo bonded to 10 Mo, and to Al of the species", "atoms_like_it_with_itself": 1, "bond_lengths_ang": {"Mo": "2.65 to 3.21", "species Al": [2.68]}, "height_over_the_clean_face's_outermost_heavy_atom_ang": 0.0, "binding_energy_eV": {"r²SCAN": 227.61, "RPBE": 227.61, "PBEsol": 227.61}, "shifts": [{"from": "the substrate's own line", "eV": {"r²SCAN": -0.29, "RPBE": -0.29, "PBEsol": -0.29}, "initial-state_part_in_r²SCAN_eV": -0.22, "final-state_part_in_r²SCAN_eV": -0.07}], "in_r²SCAN": {"bader_charge_without_and_with_the_hole_e": [-0.28, -0.75], "correction_for_the_hole's_images_already_included_eV": 0.0}}], "agreement_of_the_functionals": {"shifts_whose_sign_they_agree_on": 8, "shifts_whose_sign_they_disagree_on": 0, "their_mean_span": "0.12 eV, or 10% of the shifts' mean size"}, "clean_face's_top_atoms'_binding_energies_in_r²SCAN_eV": ["Mo bonded to 10 Mo, 0.0 Å deep: 227.71", "Mo bonded to 14 Mo, 2.1 Å deep: 228.03"], "structure": {"about": "In Å, with z along the outward normal. The atoms with lines are numbered, and the rest of the species and the slab's nearest atoms follow.", "cell_ang": [[10.891, 0.0, 0.0], [-3.63, 10.268, 0.0], [0.0, 0.0, 22.0]], "atoms": ["Al1 0.00 0.00 0.00", "Cl2 3.09 -2.08 -0.25", "C3 0.63 1.92 0.38", "C4 -0.30 -0.83 1.75", "Mo5 0.92 1.40 -2.05", "Mo6 1.70 -1.10 -2.10", "Mo7 4.52 -1.16 -2.16", "Mo8 -0.97 -1.19 -2.20", "H -1.03 -0.26 2.33", "H 0.64 -0.85 2.32", "H -0.66 -1.85 1.66", "H -0.27 2.25 0.91", "H 0.98 2.81 -0.18", "H 1.43 1.74 1.11", "Mo 2.70 -3.74 -2.16", "Mo -0.06 4.02 -2.21", "Mo -1.86 -2.45 -4.35", "Mo 3.59 -2.44 -4.31", "Mo -0.03 0.12 -4.33", "Mo 7.21 -1.16 -2.17", "Mo 5.43 0.13 -4.35", "Mo 3.61 1.42 -2.21", "Mo 2.69 0.13 -4.31", "Mo -0.03 -3.73 -2.20", "Mo 0.89 -2.45 -4.32", "Mo -1.87 1.38 -2.19", "Mo 1.78 2.69 -4.33", "Mo 5.49 -3.77 -2.19", "Mo 2.70 3.98 -2.21", "Mo -2.76 0.13 -4.32", "Mo 6.31 -2.44 -4.32", "Mo -2.75 -3.71 -2.20", "Mo 6.32 1.40 -2.19", "Mo -0.93 2.69 -4.32"]}, "run_times": ["the ground state of a slab in VASP, in PBEsol and then RPBE and then r²SCAN (74 atoms): 3,163 s on 16 vCPUs (AMD EPYC).", "a core hole of a slab in VASP, in PBEsol and then RPBE and then r²SCAN, 8 runs (74 atoms): 1,867 to 5,013 s each on 16 vCPUs (AMD EPYC, Intel Xeon)."]}